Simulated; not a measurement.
{"formula": "NpIr2B2C", "space_group": "I4/mmm", "property": "Bader charges", "method": {"name": "r²SCAN, with Bader's analysis of the density", "program": "our DFT code", "known_error": "In our tests on over 100 crystals, our DFT code's and VASP's mean charges of an element differed by 0.01 e in the median, and by about 0.3 e at most, in perchlorates, where our DFT code's match a calculation with all the electrons."}, "notes": ["A Bader charge is not an oxidation state: in a salt it's usually smaller, and in an alloy it also counts how the atoms share the space.", "Our own script averages the atoms' charges, and gives any maximum of the density on a bond between two like atoms of a non-metal or metalloid to those atoms.", "Electrons between the atoms, as in an electride, count as an atom's unless the density has a maximum there.", "The values leave out spin–orbit coupling.", "The remaining notes are on the crystal's structure and ground state.", "A partly filled 5f shell has several states in r²SCAN, and a calculation can end in one that is up to 0.1 eV per atom above the lowest, with another gap and another ranking of the magnetic orders. In our tests, r²SCAN's volumes for metals with moments on uranium, plutonium or americium ran from 6% too small to 15% too large.", "The ground state's moments on neptunium are the spins alone, without the orbital moments that spin–orbit coupling brings. The real moments on neptunium, and their order, may be quite different, and in many such metals they vanish.", "DFT can miss strong correlation in the 5f bands of neptunium, so the real states at the Fermi level may be quite different.", "r²SCAN can give a metal moments that are too large, or that the real one lacks, and can choose the wrong order."], "caution": "The crystal's structure or ground state is in some doubt; see the notes after the results.", "values": {"mean_charges_e": {"Np": 1.81, "Ir": -0.64, "B": 0.86, "C": -2.25}, "mean_basin_volumes_Å3": {"Np": 18.4, "Ir": 17.2, "B": 4.8, "C": 13.5}}, "structure": {"cell": {"a": 3.823, "c": 10.383}, "sites": [["Np", "2a", 0, 0, 0], ["Ir", "4d", 0, 0.5, 0.25], ["B", "4e", 0, 0, 0.3539], ["C", "2b", 0, 0, 0.5]], "relaxed_in": "r²SCAN", "starting_structure": "a calculated one from the Alexandria database"}, "ground_state": {"method": "r²SCAN", "program": "our DFT code", "energy_above_hull_meV_per_atom": 0, "magnetic_order": "ferromagnetic", "kind_of_order_is_decided_in_this_method": false}, "notes_on_the_results": {"notes": ["The remaining notes are on the crystal's structure and ground state.", "The magnetic order is undecided, since an order that lay near or below parallel spins in rougher runs has no final run on this structure.", "A distortion to a lower symmetry strains the crystal by up to 0.3%, which is averaged out in the structure that is given."]}, "run_times": {"this_property": ["Our DFT code, r²SCAN single point with Bader charges (12 atoms, 750 k-points, spin-polarised): 8.5 min on 16 vCPUs (Intel Xeon)."]}}